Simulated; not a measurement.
{"formula": "Y5AuZn2", "space_group": "I4/mcm", "property": "Mössbauer parameters", "of": {"nucleus": "197Au"}, "method": {"name": "r²SCAN", "program": "dft", "known_error": "Those of linear gold(I) were 11 to 38% too small, and those of square-planar gold(III) up to 1.9 mm/s off, most of all where the measured one is near zero."}, "notes": ["Spin–orbit coupling is left out, which can move the gradients at and beside Au. In our tests it moved some heavy elements' by next to nothing, and Bi's in Bi₂Se₃ by over half.", "The line was fitted to shifts from −1.47 to +2.45 mm/s, so one outside that range may be further off."], "values": {"sites": {"Au": {"isomer_shift_mm_per_s": null, "quadrupole_splitting_mm_per_s": -0.18, "Vzz_1e21_V_per_m2": -1.73, "asymmetry": 0, "Vzz_axis": "along c"}}}, "structure": {"cell": {"a": 7.31, "c": 15.337}, "sites": [["Y", "4c", 0, 0, 0], ["Y", "16l", 0.171, 0.671, 0.1505], ["Au", "4a", 0, 0, 0.25], ["Zn", "8h", 0.3798, 0.8798, 0]], "relaxed_in": "r²SCAN", "starting_structure": "a calculated one from the Alexandria database"}, "ground_state": {"method": "r²SCAN", "program": "dft", "energy_above_hull_meV_per_atom": 47, "magnetic_order": "none"}, "notes_on_the_results": {"notes": ["The parameters are for atoms at rest. Velocities are for the γ ray of 77.3 keV. The splitting has the sign of eQVzz, for the ground level's tabulated quadrupole moment Q of +547 mb (Stone, IAEA, INDC(NDS)-0833, 2021).", "At Au the isomer shift comes out as +6.05 mm/s.", "By Löwdin's projections in the DFT code, Au's d orbitals hold 9.54 electrons, and dxy + dx²−y² − (dxz + dyz)/2 − dz² is −0.01, with z along the axis of Vzz. These counts move charge from anions to cations, so they compare only between sites with like neighbours, and to about 0.03 electron. A positive imbalance makes Vzz more positive, but uneven p orbitals, which aren't counted, often outweigh it.", "The isomer shift is against a source in Pt, from the density at the nucleus by a straight line that is fitted to the measured shifts of 12 sites. It misses those by nearly a fifth of their range, so the shift isn't given as a value."]}, "run_times": {"this_property": ["r²SCAN single point with electric field gradients (16 atoms, 432 k-points): 2.0 min on 4 vCPUs (Intel Xeon).", "r²SCAN single point with electric field gradients on a coarser k-mesh as a check (16 atoms, 245 k-points): 58 s on 4 vCPUs (Intel Xeon).", "r²SCAN single point (16 atoms, 245 k-points): 11 s on 16 vCPUs (AMD EPYC).", "Together these used 15 vCPU-minutes."]}}